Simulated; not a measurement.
{"formula": "Bi2CoFeO6", "space_group": "P4mm", "property": "electric field gradients and quadrupole couplings", "method": {"name": "r²SCAN+U (U = 2.3 eV on Co and 2.5 eV on Fe)", "program": "dft", "known_error": "In our tests on 74 crystals, none a known magnet or with a U, 83 quadrupole couplings lay typically 10% from the measured ones, but small ones can be far off, and in four salts with nearly degenerate d orbitals Fe's Mössbauer splittings were mostly 1.6 to 3 times too large."}, "notes": ["The gradients are for atoms at rest. Vzz is the tensor's principal value of largest size. A coupling is the size of eQVzz/h, for the isotope's tabulated quadrupole moment Q (Stone, IAEA, INDC(NDS)-0833, 2021, and for Bi arXiv:2503.19488). A site's number counts its element's sites in the structure's order. The gradients are calculated with harder PAW data than usual, which can change the gradients at elements other than Bi by about a tenth.", "Spin–orbit coupling is left out, which can move the gradients at and beside Bi. In our tests it moved some heavy elements' by next to nothing, and Bi's in Bi₂Se₃ by over half.", "The gradients are those of the magnetic state, whose order, uneven filling of the orbitals or slight distortion can give a site a gradient or an asymmetry that the structure's symmetry forbids. Where it makes a site's atoms differ, the largest is given. An NQR line leaves out the hyperfine field of that order, which would split it.", "The remaining notes are on the crystal's structure and ground state.", "In our tests on oxides, the gap in r²SCAN with a U missed measured ones by 0.5 eV on average, and was about as often too wide as too narrow.", "With spin–orbit coupling a gap in r²SCAN+U is usually too narrow, so it needn't be nearer the real one than the gap without.", "r²SCAN+U can choose the wrong magnetic order, or give one to a crystal that really has none."], "caution": "Some of these results are doubtful; see the notes after them.", "structure": {"cell": {"a": 3.721, "c": 9.536}, "sites": [["Bi", "1a", 0, 0, 0], ["Bi", "1a", 0, 0, 0.4936], ["Co", "1b", 0.5, 0.5, 0.2123], ["Fe", "1b", 0.5, 0.5, 0.7105], ["O", "1b", 0.5, 0.5, 0.3971], ["O", "1b", 0.5, 0.5, 0.9004], ["O", "2c", 0.5, 0, 0.1383], ["O", "2c", 0.5, 0, 0.6327]], "relaxed_in": "r²SCAN+U (U = 2.3 eV on Co and 2.5 eV on Fe)", "starting_structure": "a calculated one from the Materials Project"}, "values": {"sites": {"Bi1": {"Vzz_1e21_V_per_m2": -31.3, "asymmetry": 0.0, "Vzz_axis": "along c", "isotope": "209Bi", "quadrupole_coupling_size_MHz": 319, "highest_NQR_line_MHz": 53.2}, "Bi2": {"Vzz_1e21_V_per_m2": -25.7, "asymmetry": 0.0, "Vzz_axis": "along c", "isotope": "209Bi", "quadrupole_coupling_size_MHz": 262, "highest_NQR_line_MHz": 43.6}, "Co": {"Vzz_1e21_V_per_m2": 16.6, "asymmetry": 0.0, "isotope": "59Co", "quadrupole_coupling_size_MHz": 168, "highest_NQR_line_MHz": 36.1}, "Fe": {"Vzz_1e21_V_per_m2": -6.31, "asymmetry": 0.0}, "O1": {"Vzz_1e21_V_per_m2": 0.55, "asymmetry": 0.0, "isotope": "17O", "quadrupole_coupling_size_MHz": 0.339, "highest_NQR_line_MHz": 0.102}, "O2": {"Vzz_1e21_V_per_m2": -0.04, "asymmetry": 0.0, "isotope": "17O", "quadrupole_coupling_size_MHz": 0.025, "highest_NQR_line_MHz": 0.007}, "O3": {"Vzz_1e21_V_per_m2": 1.1, "asymmetry": 0.8, "isotope": "17O", "quadrupole_coupling_size_MHz": 0.679, "highest_NQR_line_MHz": 0.186}, "O4": {"Vzz_1e21_V_per_m2": 0.61, "asymmetry": 0.66, "isotope": "17O", "quadrupole_coupling_size_MHz": 0.38, "highest_NQR_line_MHz": 0.106}}}, "ground_state": {"method": "r²SCAN+U", "program": "dft", "energy_above_hull_meV_per_atom": 34, "magnetic_order": "antiferromagnetic"}, "notes_on_the_results": {"notes": ["By Löwdin's projections, Bi1's p orbital along the axis of Vzz holds 0.64 electrons, and the two across it 0.53 each on average; Bi2's p orbital along the axis of Vzz holds 0.62 electrons, and the two across it 0.52 each on average. These counts move charge from anions to cations, so they compare only between sites with like neighbours, and to about 0.03 electron. In our tests an imbalance of under 0.2 electron followed the gradient poorly.", "Where the asymmetry is near 1, Vzz's sign and axis say little.", "The remaining notes are on the crystal's structure and ground state.", "The electrons with a U may settle in several states, and this is the lowest that a search found in this cell."]}, "run_times": {"this_property": ["r²SCAN+U single point with electric field gradients (20 atoms, 150 k-points, spin-polarised, 800 eV cutoff): 40 s on 16 vCPUs (AMD EPYC).", "r²SCAN+U single point (20 atoms, 150 k-points, spin-polarised): 19 s on 16 vCPUs (AMD EPYC).", "Together these used 16 vCPU-minutes."]}}